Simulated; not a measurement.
{"formula": "Ni2Mn3Cr(PO4)6", "space_group": "P1", "property": "electric field gradients and quadrupole couplings", "method": {"name": "r²SCAN+U (U = 2.4 eV on Ni, 1.7 eV on Mn and 1 eV on Cr)", "program": "our DFT code", "known_error": "In our tests on 74 crystals, none a known magnet or with a U, 83 quadrupole couplings lay typically 10% from the measured ones, but small ones can be far off, and in four salts with nearly degenerate d orbitals Fe's Mössbauer splittings were mostly 1.6 to 3 times too large."}, "notes": ["The gradients are for atoms at rest. Vzz is the tensor's principal value of largest size. A coupling is the size of eQVzz/h, for the isotope's tabulated quadrupole moment Q (Stone, IAEA, INDC(NDS)-0833, 2021). A site's number counts its element's sites in the structure's order.", "The gradients are those of the magnetic state, whose order, uneven filling of the orbitals or slight distortion can give a site a gradient or an asymmetry that the structure's symmetry forbids. Where it makes a site's atoms differ, the largest is given. An NQR line leaves out the hyperfine field of that order, which would split it.", "The remaining notes are on the crystal's structure and ground state.", "In our tests on oxides, the gap in r²SCAN with a U missed measured ones by 0.5 eV on average, and was about as often too wide as too narrow.", "r²SCAN+U can choose the wrong magnetic order, or give one to a crystal that really has none.", "With a U, an order of the d orbitals can distort a crystal far more than it really does."], "caution": "Some of these results are doubtful; see the notes after them.", "values": {"sites": {"Ni1": {"Vzz_1e21_V_per_m2": -1.8, "asymmetry": 0.39, "isotope": "61Ni", "quadrupole_coupling_size_MHz": 7.03, "highest_NQR_line_MHz": 3.6}, "Ni2": {"Vzz_1e21_V_per_m2": 2.0, "asymmetry": 0.25, "isotope": "61Ni", "quadrupole_coupling_size_MHz": 7.84, "highest_NQR_line_MHz": 3.96}, "Mn1": {"Vzz_1e21_V_per_m2": 8.89, "asymmetry": 0.94, "Vzz_axis": "towards a neighbouring O", "isotope": "55Mn", "quadrupole_coupling_size_MHz": 70.9, "highest_NQR_line_MHz": 18.9}, "Mn2": {"Vzz_1e21_V_per_m2": -2.16, "asymmetry": 0.63, "Vzz_axis": "towards a neighbouring O", "isotope": "55Mn", "quadrupole_coupling_size_MHz": 17.2, "highest_NQR_line_MHz": 4.84}, "Mn3": {"Vzz_1e21_V_per_m2": 1.7, "asymmetry": 0.66, "Vzz_axis": "at 84° to its shortest bond (to O)", "isotope": "55Mn", "quadrupole_coupling_size_MHz": 13.6, "highest_NQR_line_MHz": 3.8}, "Cr": {"Vzz_1e21_V_per_m2": 1.13, "asymmetry": 0.85, "isotope": "53Cr", "quadrupole_coupling_size_MHz": 4.1, "highest_NQR_line_MHz": 2.28}, "P1": {"Vzz_1e21_V_per_m2": 1.32, "asymmetry": 0.68}, "P2": {"Vzz_1e21_V_per_m2": 1.9, "asymmetry": 0.8}, "P3": {"Vzz_1e21_V_per_m2": 2.0, "asymmetry": 0.7}, "P4": {"Vzz_1e21_V_per_m2": 2.33, "asymmetry": 0.73}, "P5": {"Vzz_1e21_V_per_m2": 1.68, "asymmetry": 0.15}, "P6": {"Vzz_1e21_V_per_m2": -2.9, "asymmetry": 0.93}, "O1": {"Vzz_1e21_V_per_m2": -10.4, "asymmetry": 0.97, "isotope": "17O", "quadrupole_coupling_size_MHz": 6.43, "highest_NQR_line_MHz": 1.71}, "O2": {"Vzz_1e21_V_per_m2": -11.1, "asymmetry": 0.85, "isotope": "17O", "quadrupole_coupling_size_MHz": 6.85, "highest_NQR_line_MHz": 1.86}, "O3": {"Vzz_1e21_V_per_m2": 10.4, "asymmetry": 0.14, "isotope": "17O", "quadrupole_coupling_size_MHz": 6.45, "highest_NQR_line_MHz": 1.93}, "O4": {"Vzz_1e21_V_per_m2": 11.4, "asymmetry": 0.2, "isotope": "17O", "quadrupole_coupling_size_MHz": 7.08, "highest_NQR_line_MHz": 2.11}, "O5": {"Vzz_1e21_V_per_m2": 10.2, "asymmetry": 0.84, "isotope": "17O", "quadrupole_coupling_size_MHz": 6.33, "highest_NQR_line_MHz": 1.72}, "O6": {"Vzz_1e21_V_per_m2": 10.3, "asymmetry": 0.6, "isotope": "17O", "quadrupole_coupling_size_MHz": 6.36, "highest_NQR_line_MHz": 1.8}, "O7": {"Vzz_1e21_V_per_m2": 10.5, "asymmetry": 0.14, "isotope": "17O", "quadrupole_coupling_size_MHz": 6.47, "highest_NQR_line_MHz": 1.93}, "O8": {"Vzz_1e21_V_per_m2": 10.5, "asymmetry": 0.19, "isotope": "17O", "quadrupole_coupling_size_MHz": 6.48, "highest_NQR_line_MHz": 1.93}, "O9": {"Vzz_1e21_V_per_m2": -11.0, "asymmetry": 0.86, "isotope": "17O", "quadrupole_coupling_size_MHz": 6.82, "highest_NQR_line_MHz": 1.85}, "O10": {"Vzz_1e21_V_per_m2": 10.1, "asymmetry": 0.9, "isotope": "17O", "quadrupole_coupling_size_MHz": 6.22, "highest_NQR_line_MHz": 1.67}, "O11": {"Vzz_1e21_V_per_m2": 10.6, "asymmetry": 0.14, "isotope": "17O", "quadrupole_coupling_size_MHz": 6.56, "highest_NQR_line_MHz": 1.96}, "O12": {"Vzz_1e21_V_per_m2": 12.3, "asymmetry": 0.23, "isotope": "17O", "quadrupole_coupling_size_MHz": 7.64, "highest_NQR_line_MHz": 2.27}, "O13": {"Vzz_1e21_V_per_m2": -11.1, "asymmetry": 0.82, "isotope": "17O", "quadrupole_coupling_size_MHz": 6.9, "highest_NQR_line_MHz": 1.88}, "O14": {"Vzz_1e21_V_per_m2": 10.1, "asymmetry": 0.83, "isotope": "17O", "quadrupole_coupling_size_MHz": 6.26, "highest_NQR_line_MHz": 1.7}, "O15": {"Vzz_1e21_V_per_m2": 12.6, "asymmetry": 0.21, "isotope": "17O", "quadrupole_coupling_size_MHz": 7.79, "highest_NQR_line_MHz": 2.32}, "O16": {"Vzz_1e21_V_per_m2": 12.6, "asymmetry": 0.19, "isotope": "17O", "quadrupole_coupling_size_MHz": 7.79, "highest_NQR_line_MHz": 2.32}, "O17": {"Vzz_1e21_V_per_m2": -11.2, "asymmetry": 0.81, "isotope": "17O", "quadrupole_coupling_size_MHz": 6.94, "highest_NQR_line_MHz": 1.89}, "O18": {"Vzz_1e21_V_per_m2": -10.9, "asymmetry": 0.82, "isotope": "17O", "quadrupole_coupling_size_MHz": 6.76, "highest_NQR_line_MHz": 1.84}, "O19": {"Vzz_1e21_V_per_m2": 12.3, "asymmetry": 0.24, "isotope": "17O", "quadrupole_coupling_size_MHz": 7.6, "highest_NQR_line_MHz": 2.25}, "O20": {"Vzz_1e21_V_per_m2": 12.4, "asymmetry": 0.23, "isotope": "17O", "quadrupole_coupling_size_MHz": 7.67, "highest_NQR_line_MHz": 2.28}, "O21": {"Vzz_1e21_V_per_m2": 9.94, "asymmetry": 0.92, "isotope": "17O", "quadrupole_coupling_size_MHz": 6.16, "highest_NQR_line_MHz": 1.65}, "O22": {"Vzz_1e21_V_per_m2": -11.0, "asymmetry": 0.78, "isotope": "17O", "quadrupole_coupling_size_MHz": 6.83, "highest_NQR_line_MHz": 1.87}, "O23": {"Vzz_1e21_V_per_m2": 9.32, "asymmetry": 0.19, "isotope": "17O", "quadrupole_coupling_size_MHz": 5.77, "highest_NQR_line_MHz": 1.72}, "O24": {"Vzz_1e21_V_per_m2": 12.6, "asymmetry": 0.22, "isotope": "17O", "quadrupole_coupling_size_MHz": 7.82, "highest_NQR_line_MHz": 2.33}}}, "structure": {"cell": {"a": 8.271, "b": 8.301, "c": 8.386, "alpha": 60.45, "beta": 61.02, "gamma": 61.19}, "sites": [["Ni", "1a", 0, 0, 0], ["Ni", "1a", 0.4994, 0.4993, 0.5037], ["Mn", "1a", 0.1351, 0.1425, 0.1471], ["Mn", "1a", 0.6396, 0.6427, 0.6433], ["Mn", "1a", 0.856, 0.8583, 0.8624], ["Cr", "1a", 0.3587, 0.3599, 0.3629], ["P", "1a", 0.0389, 0.751, 0.4663], ["P", "1a", 0.2481, 0.5422, 0.9614], ["P", "1a", 0.4592, 0.0369, 0.7501], ["P", "1a", 0.5413, 0.9569, 0.2513], ["P", "1a", 0.7475, 0.4609, 0.0409], ["P", "1a", 0.9505, 0.2511, 0.5499], ["O", "1a", 0.0472, 0.9178, 0.2666], ["O", "1a", 0.0815, 0.7437, 0.9423], ["O", "1a", 0.1134, 0.3098, 0.5149], ["O", "1a", 0.1919, 0.3776, 0.9928], ["O", "1a", 0.2399, 0.5915, 0.4498], ["O", "1a", 0.2607, 0.0417, 0.9069], ["O", "1a", 0.3066, 0.5115, 0.1202], ["O", "1a", 0.3808, 0.9831, 0.1949], ["O", "1a", 0.4087, 0.5673, 0.7575], ["O", "1a", 0.4494, 0.2399, 0.5902], ["O", "1a", 0.51, 0.119, 0.3062], ["O", "1a", 0.5099, 0.8839, 0.6683], ["O", "1a", 0.5642, 0.7521, 0.4167], ["O", "1a", 0.5887, 0.4483, 0.2407], ["O", "1a", 0.6166, 0.9924, 0.8259], ["O", "1a", 0.6724, 0.5096, 0.8835], ["O", "1a", 0.7443, 0.9362, 0.0869], ["O", "1a", 0.7462, 0.4137, 0.5771], ["O", "1a", 0.8237, 0.6167, 0.9995], ["O", "1a", 0.8817, 0.6779, 0.5049], ["O", "1a", 0.909, 0.2613, 0.0488], ["O", "1a", 0.9348, 0.0833, 0.7523], ["O", "1a", 0.9699, 0.1958, 0.3953], ["O", "1a", 0.997, 0.8183, 0.6256]], "relaxed_in": "r²SCAN+U (U = 2.4 eV on Ni, 1.7 eV on Mn and 1 eV on Cr)", "starting_structure": "a calculated one from the Materials Project"}, "ground_state": {"method": "r²SCAN+U", "program": "our DFT code", "energy_above_hull_meV_per_atom": 30, "magnetic_order": "ferrimagnetic"}, "notes_on_the_results": {"notes": ["By Löwdin's projections, Mn1's d orbitals hold 4.92 electrons, and dxy + dx²−y² − (dxz + dyz)/2 − dz² is +0.43, with z along the axis of Vzz; Mn2's d orbitals hold 4.89 electrons, and dxy + dx²−y² − (dxz + dyz)/2 − dz² is −0.04, with z along the axis of Vzz; Mn3's d orbitals hold 4.88 electrons, and dxy + dx²−y² − (dxz + dyz)/2 − dz² is +0.03, with z along the axis of Vzz. These counts move charge from anions to cations, so they compare only between sites with like neighbours, and to about 0.03 electron. A positive imbalance makes Vzz more positive, but uneven p orbitals, which aren't counted, often outweigh it.", "The gradient at Ni1 and Ni2 is less sure than the known error says. In our repeats of gradients over 0.3 × 10²¹ V/m² that passed our other checks, our DFT code's and VASP's sizes differed by over a quarter at 17 of 48 sites of Ni and 12 of 44 of Ir, against 4% of all others.", "Where the asymmetry is near 1, Vzz's sign and axis say little.", "The remaining notes are on the crystal's structure and ground state.", "The crystal's relaxation began in space group R3 with 36 atoms in the primitive cell, and didn't keep that symmetry.", "The electrons with a U may settle in several states, and this is the lowest that a search found in this cell."]}, "run_times": {"this_property": ["Our DFT code, r²SCAN+U single point with electric field gradients (36 atoms, 120 k-points, spin-polarised): 2.9 min on 16 vCPUs (AMD EPYC).", "Our DFT code, r²SCAN+U single point (36 atoms, 120 k-points, spin-polarised): 2.6 min on 16 vCPUs (AMD EPYC).", "Together these used 89 vCPU-minutes."]}}